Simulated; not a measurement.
{"series": "Permittivity and gap: perovskite BaTiO₃ with 2 Sr for Ba and 2 M for Ti in 8 formula units, with its cations in a quasi-random order, stress-free", "what_changes": "M", "about": "These values are gathered from the members' own records, and the series may have further members that aren't given here. A pair of members is compared in the methods that have both. The methods disagree on it if two put it in opposite orders, each by more than any stated margin, and it's otherwise too close to tell if one is within that margin. Signs are counted likewise. A percentage is null where the mean size is within the margin. Agreement between methods doesn't show that they're right.", "quantities": [{"quantity": "1000 over the mean static permittivity", "methods_and_checks": ["DFT in VASP at 0 K, in small ordered cells, from structures that the learned potential PET-MAD proposed. Each functional has its own relaxations. A ferroelectric cell's permittivity is that of one frozen domain. So a dopant or strain that makes it more polar can lower it here, and yet raise it at room temperature, by bringing the Curie point nearer. No such permittivity has a check against measurements. Of the checks against measurements that bear on such cells, r²SCAN+rVV10 passed 2 and missed 3, as the members' records say. It missed the check of changes with doping and alloying. A doped cell is one arrangement in one shape of cell, either of which can decide the sign of a change."], "members": [{"member": "Hf", "note": "As the cell repeats, its added Sr and Hf atoms form endless rows of sites under 4 Å apart. By formal charges, its ions' shifts give a polarisation in µC/cm² of 20.2 in r²SCAN+rVV10, 21.7 in PBEsol and 19.2 in the LDA. Its own record lists a doubt.", "r²SCAN+rVV10": 22.9, "PBEsol": 20.5, "LDA": 16.5}, {"member": "Zr", "note": "As the cell repeats, its added Sr and Zr atoms form endless rows of sites under 4 Å apart. By formal charges, its ions' shifts give a polarisation in µC/cm² of 21.7 in r²SCAN+rVV10, 23.2 in PBEsol and 20.6 in the LDA. Its own record lists a doubt.", "r²SCAN+rVV10": 22.4, "PBEsol": 19.8, "LDA": 16.5}], "agreement": {"margin": 0.4, "all methods": {"on_each_member's_sign": {"agree": 2, "disagree": 0}, "on_each_pair's_order": {"agree": 0, "disagree": 0, "too_close_to_tell": 1}}, "PBEsol against r²SCAN+rVV10": {"on_each_member's_sign": {"agree": 2, "disagree": 0}, "on_each_pair's_order": {"agree": 1, "disagree": 0}, "mean_difference": -2.5, "mean_absolute_difference_as_percent_of_the_mean_size": 11.0, "mean_absolute_difference_in_changes_between_members_as_percent_of_their_mean_size": 40.0}, "LDA against r²SCAN+rVV10": {"on_each_member's_sign": {"agree": 2, "disagree": 0}, "on_each_pair's_order": {"agree": 0, "disagree": 0, "too_close_to_tell": 1}, "mean_difference": -6.15, "mean_absolute_difference_as_percent_of_the_mean_size": 27.2, "mean_absolute_difference_in_changes_between_members_as_percent_of_their_mean_size": 100.0}}}, {"quantity": "the permittivity between fields of ±1 MV/cm along the most polarisable axis", "methods_and_checks": ["DFT in VASP at 0 K, in small ordered cells, from structures that the learned potential PET-MAD proposed. Each functional has its own relaxations. Of the checks against measurements that bear on such cells, r²SCAN+rVV10 passed none and missed 1, as the members' records say. A doped cell is one arrangement in one shape of cell, either of which can decide the sign of a change."], "members": [{"member": "Hf", "note": "As the cell repeats, its added Sr and Hf atoms form endless rows of sites under 4 Å apart. The field switches it in the LDA. Its own record lists a doubt.", "r²SCAN+rVV10": 55.1, "PBEsol": 65.5, "LDA": 172.0}, {"member": "Zr", "note": "As the cell repeats, its added Sr and Zr atoms form endless rows of sites under 4 Å apart. The field switches it in the LDA. Its own record lists a doubt.", "r²SCAN+rVV10": 54.6, "PBEsol": 64.3, "LDA": 181.0}], "agreement": {"margin": 1.7, "all methods": {"on_each_member's_sign": {"agree": 2, "disagree": 0}, "on_each_pair's_order": {"agree": 0, "disagree": 0, "too_close_to_tell": 1}}, "PBEsol against r²SCAN+rVV10": {"on_each_member's_sign": {"agree": 2, "disagree": 0}, "on_each_pair's_order": {"agree": 0, "disagree": 0, "too_close_to_tell": 1}, "mean_difference": 10.0, "mean_absolute_difference_as_percent_of_the_mean_size": 18.3, "mean_absolute_difference_in_changes_between_members_as_percent_of_their_mean_size": null}, "LDA against r²SCAN+rVV10": {"on_each_member's_sign": {"agree": 2, "disagree": 0}, "on_each_pair's_order": {"agree": 0, "disagree": 0, "too_close_to_tell": 1}, "mean_difference": 122.0, "mean_absolute_difference_as_percent_of_the_mean_size": 221.8, "mean_absolute_difference_in_changes_between_members_as_percent_of_their_mean_size": null}}}, {"quantity": "the gap, in eV", "methods_and_checks": ["DFT in VASP at 0 K, in small ordered cells, from structures that the learned potential PET-MAD proposed. Each functional has its own relaxations, but for the hybrids and any G₀W₀, which are on the r²SCAN+rVV10 structures. Of the checks against measurements that bear on such cells, HSE06 passed 1 and missed none, as the members' records say. A doped cell is one arrangement in one shape of cell, either of which can decide the sign of a change."], "members": [{"member": "Hf", "note": "As the cell repeats, its added Sr and Hf atoms form endless rows of sites under 4 Å apart. Its own record lists a doubt.", "r²SCAN+rVV10": 2.84, "PBEsol": 2.42, "LDA": 2.33, "HSE06": 3.97, "dielectric-dependent hybrid": 4.1}, {"member": "Zr", "note": "As the cell repeats, its added Sr and Zr atoms form endless rows of sites under 4 Å apart. Its own record lists a doubt.", "r²SCAN+rVV10": 2.84, "PBEsol": 2.41, "LDA": 2.33, "HSE06": 3.96, "dielectric-dependent hybrid": 4.09}], "agreement": {"margin": 0.02, "all methods": {"on_each_member's_sign": {"agree": 2, "disagree": 0}, "on_each_pair's_order": {"agree": 0, "disagree": 0, "too_close_to_tell": 1}}, "PBEsol against r²SCAN+rVV10": {"on_each_member's_sign": {"agree": 2, "disagree": 0}, "on_each_pair's_order": {"agree": 0, "disagree": 0, "too_close_to_tell": 1}, "mean_difference": -0.425, "mean_absolute_difference_as_percent_of_the_mean_size": 15.0, "mean_absolute_difference_in_changes_between_members_as_percent_of_their_mean_size": null}, "LDA against r²SCAN+rVV10": {"on_each_member's_sign": {"agree": 2, "disagree": 0}, "on_each_pair's_order": {"agree": 0, "disagree": 0, "too_close_to_tell": 1}, "mean_difference": -0.51, "mean_absolute_difference_as_percent_of_the_mean_size": 18.0, "mean_absolute_difference_in_changes_between_members_as_percent_of_their_mean_size": null}, "HSE06 against r²SCAN+rVV10": {"on_each_member's_sign": {"agree": 2, "disagree": 0}, "on_each_pair's_order": {"agree": 0, "disagree": 0, "too_close_to_tell": 1}, "mean_difference": 1.13, "mean_absolute_difference_as_percent_of_the_mean_size": 39.6, "mean_absolute_difference_in_changes_between_members_as_percent_of_their_mean_size": null}, "dielectric-dependent hybrid against r²SCAN+rVV10": {"on_each_member's_sign": {"agree": 2, "disagree": 0}, "on_each_pair's_order": {"agree": 0, "disagree": 0, "too_close_to_tell": 1}, "mean_difference": 1.25, "mean_absolute_difference_as_percent_of_the_mean_size": 44.2, "mean_absolute_difference_in_changes_between_members_as_percent_of_their_mean_size": null}}}]}